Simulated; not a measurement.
{"formula": "Nd2Ta2O7Cl2", "space_group": "C2/m", "property": "lattice thermal conductivity", "of": {"temperature_K": 600}, "method": {"name": "the phonons' Boltzmann equation with three-phonon, four-phonon and isotope scattering, and wave-like tunnelling between branches, on forces from r²SCAN", "program": "Our DFT code, phono3py 4.13 and FourPhonon 1.3, with our own scripts for the force constants", "known_error": "In our test of r²SCAN near 300 K on 7 crystals with such strongly damped phonons, it was typically a factor of 1.4 from the measured value, and mostly too low."}, "notes": ["The crystal is taken as perfectly ordered, and any mixing of its elements on one kind of site, as in a solid solution, would usually lower the conductivity, and greatly if their masses differ widely.", "The conductivity is a mean over directions, for the perfect lattice as it is at 0 K, whether or not that survives to this temperature.", "The force constants were fitted to the forces in 108 randomly displaced supercells, with Born charges found by perturbation theory in our DFT code with r²SCAN.", "The strongest bonds set the cubic forces' share, which says little of a loosely held atom.", "The carriers' medians are weighted by the heat that each mode carries, and that of the free path needn't be the product of the other two. These medians follow whichever modes still carry the heat, so more scattering can raise them.", "The carriers' speed along a direction is only its part that way, and the figures that name no direction are of the mean.", "Branches are counted from the lowest at each wavevector.", "The phonons' mesh has 630 wavevectors, and a listed mode's share of the heat is that of all its equivalent wavevectors together. The modes nearest Γ also stand for the longer waves that the mesh misses, so their shares, and those of the lowest frequencies, depend on the mesh.", "Tunnelling between branches is in the conductivity, and is left out of the shares of the heat and of the medians.", "The 4f levels of Nd, which scatter phonons and hold heat in a real crystal, are left out.", "Wavevectors q are in the reciprocal axes of the conventional cell.", "Our tests of these vibrations against measurement had no crystal with a partly filled 4f shell in the core.", "The values leave out spin–orbit coupling.", "The remaining notes are on the crystal's structure and ground state.", "Nd is calculated as trivalent, with its 4f electrons held in the core, so their moment and levels are left out. Its PAW file is pslibrary's, regenerated with an added f projector that was set by agreement with VASP.", "The gap in r²SCAN is usually too narrow, but the 4f levels that are left out, above all Pr's and Tb's, can really lie inside a wide gap, and make the real one narrower still.", "The ground state's values with spin–orbit coupling are our DFT code's without it, plus the changes that VASP finds in r²SCAN, since our DFT code can't add it with our PAW files that hold 4f electrons in the core."], "caution": "Some of these results are doubtful; see the notes after them.", "structure": {"cell": {"a": 15.408, "b": 3.923, "c": 6.912, "beta": 113.61}, "sites": [["Nd", "4i", 0.3085, 0, 0.3358], ["Ta", "4i", 0.0344, 0, 0.2977], ["O", "2a", 0, 0, 0], ["O", "4i", 0.0809, 0, 0.6528], ["O", "4i", 0.1741, 0, 0.4298], ["O", "4i", 0.4553, 0, 0.6638], ["Cl", "4i", 0.3219, 0, 0.9333]], "relaxed_in": "r²SCAN", "starting_structure": "a calculated one from the Materials Project"}, "values": {"conductivity_W_per_m_K": 3.3, "conductivity_by_axis_W_per_m_K": {"a": 2.3, "b": 5.5, "c": 2.4}, "principal_conductivities_W_per_m_K": [2.0, 2.5, 5.5], "isotopically_pure_conductivity_W_per_m_K": 3.3, "conductivity_in_100_nm_grains_W_per_m_K": 2.8, "conductivity_by_axis_within_one_100_nm_grain_W_per_m_K": {"a": 1.9, "b": 4.8, "c": 1.9}, "frequency_below_which_heat_is_carried_in_100_nm_grains_cm-1": {"50%": 79, "90%": 356}, "percent_of_heat_by_the_lowest_three_branches_in_100_nm_grains": 54, "lattice_thermal_diffusivity_mm2_per_s": 1.3, "isochoric_heat_capacity_MJ_per_m3_K": 2.64, "heat_carriers": {"median_free_path_nm": 11, "median_speed_km_per_s": 2.7, "median_lifetime_ps": 4.0, "percent_of_heat_capacity_that_carries_half_the_heat": 1.5}, "heat_carriers_along_the_best_direction": {"median_speed_km_per_s": 2.5, "median_lifetime_ps": 3.0, "percent_of_heat_capacity_that_carries_half_the_heat": 1.9}, "heat_carriers_along_the_worst_direction": {"median_speed_km_per_s": 1.9, "median_lifetime_ps": 7.4, "percent_of_heat_capacity_that_carries_half_the_heat": 0.26}, "frequency_below_which_heat_is_carried_cm-1": {"50%": 69, "90%": 287}, "percent_of_heat_by_frequency_cm-1": {"0 to 50": 34, "50 to 100": 34, "100 to 150": 13, "150 to 200": 6, "200 to 250": 2, "250 to 300": 3, "300 to 350": 1, "350 to 400": 2, "400 to 450": 2, "over 450": 5}, "percent_of_heat_by_branch": {"1": 23, "2": 21, "3": 18, "4": 6, "5": 3, "6": 3, "7 to 39": 26}, "modes_that_carry_the_most_heat": [{"branch": 1, "at": "q = (0, 1/15, 0)", "equivalent_wavevectors": 2, "frequency_cm-1": 16, "speed_km_per_s": 2.8, "lifetime_ps": 80, "percent_of_heat": 2.2}, {"branch": 3, "at": "q = (0, 1/15, 1/7)", "equivalent_wavevectors": 4, "frequency_cm-1": 52, "speed_km_per_s": 5.3, "lifetime_ps": 8.6, "percent_of_heat": 1.9}, {"branch": 3, "at": "q = (1/3, 1/15, −1/7)", "equivalent_wavevectors": 4, "frequency_cm-1": 55, "speed_km_per_s": 5.2, "lifetime_ps": 8.5, "percent_of_heat": 1.8}, {"branch": 1, "at": "q = (0, 0, 1/7)", "equivalent_wavevectors": 2, "frequency_cm-1": 18, "speed_km_per_s": 2.2, "lifetime_ps": 70, "percent_of_heat": 1.7}, {"branch": 3, "at": "q = (1/3, 1/15, 0)", "equivalent_wavevectors": 4, "frequency_cm-1": 52, "speed_km_per_s": 5.4, "lifetime_ps": 7.3, "percent_of_heat": 1.7}, {"branch": 1, "at": "q = (0, 1/15, 1/7)", "equivalent_wavevectors": 4, "frequency_cm-1": 24, "speed_km_per_s": 2.6, "lifetime_ps": 31, "percent_of_heat": 1.6}, {"branch": 2, "at": "q = (1/3, 0, −1/7)", "equivalent_wavevectors": 2, "frequency_cm-1": 24, "speed_km_per_s": 2.8, "lifetime_ps": 42, "percent_of_heat": 1.6}, {"branch": 3, "at": "q = (0, 1/15, 0)", "equivalent_wavevectors": 2, "frequency_cm-1": 37, "speed_km_per_s": 6.3, "lifetime_ps": 11, "percent_of_heat": 1.6}], "heat_capacity_weighted_anharmonic_linewidth_percent_of_frequency": 4.1, "cubic_forces_at_classical_thermal_displacements_percent_of_harmonic": 18, "four_phonon_percent_of_heat_carrying_phonons_scattering": 9, "tunnelling_percent_of_conductivity": 15}, "ground_state": {"method": "r²SCAN", "program": "our DFT code", "energy_above_hull_meV_per_atom": 0, "magnetic_order_without_4f_moments": "none"}, "notes_on_the_results": {"notes": ["The direction of the lowest principal value lies 30° from the normal to b and c.", "The conductivity would be 10% higher without four-phonon scattering, and unchanged in the relaxation-time approximation.", "Our own correction for the longest sound waves, which phono3py's mesh samples poorly, gives 10% of the conductivity.", "The grains' walls are taken to scatter every phonon. The conductivity in grains includes 0.51 W/(m K) of tunnelling, which was calculated again with the walls' scattering added to the modes' widths. The values by axis within one grain include tunnelling.", "Tunnelling isn't calculated again for the mean values without four-phonon scattering and with one isotope of each element, but is held at 0.51 W/(m K).", "By the fitted force constants, the lowest optical mode at Γ is 69 cm⁻¹, moving the atoms mostly along b, with 90% of its kinetic energy on Ta; and the lowest mode of the waves that double the cell, at q = (0, 0, 1/2), is 44 cm⁻¹, moving the atoms mostly along a, with 46% of its kinetic energy on Ta, 40% on Nd and 12% on O. A mode can be low because its atoms are heavy, so these shares needn't show which atom is held most loosely.", "At 600 K its phonons are strongly damped. Heat then also shifts their frequencies, which is left out, and can change the value by a third or more.", "A separate calculation of its harmonic spectrum, by frozen waves, found no imaginary mode at its own wavevectors."]}, "run_times": {"this_property": ["Drawing of randomly displaced supercells: 2 s on 4 vCPUs (Intel Xeon).", "Our DFT code, r²SCAN single point, 90 runs: from 12 s (39 atoms, 4 k-points) to 30 s (65 atoms, 4 k-points) on 4 vCPUs (AMD EPYC), summing to 33 min.", "Our DFT code, r²SCAN single point, 22 runs: from 9 s (52 atoms, 2×2×2 k-mesh) to 18 s (65 atoms, 9 k-points) on 16 vCPUs (AMD EPYC), summing to 4.2 min.", "Our DFT code, r²SCAN DFPT permittivity and Born charges with their ground state (13 atoms, 48 k-points, 96-point k-mesh for the field's response in a reduced basis, 720-point k-mesh for the sum of the electric susceptibility): 2.0 min on 16 vCPUs (AMD EPYC).", "phono3py and FourPhonon, phonon Boltzmann transport with three-phonon scattering and randomly sampled four-phonon processes, after a fit of force constants to given forces (13 atoms, 630 three-phonon q-points): 5.7 min on 16 vCPUs (AMD EPYC).", "Together these used 5.4 vCPU-hours."]}}